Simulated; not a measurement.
{"material": "amorphous Si₉₁Sr₉ oxynitride with 60% N", "nominal_atomic_percent": {"N": 35.7, "O": 23.8, "Si": 36.85, "Sr": 3.64}, "how_its_cells_were_made": "The learned potential PET-MAD-S 1.6 cooled 6 melts of about 101 atoms (starting temperature 3600 to 4300 K) at 80 to 96 K/ps, with its pressure corrected to DFT's, to 45% of their starting temperature, and then to 300 K in a few ps. VASP, in r²SCAN+rVV10 without spin, then relaxed each glass's atoms and volume at 0 K. Springs kept the hot anions from pairing. So fast a quench leaves more disorder than a real glass has, and the composition may really crystallise or unmix.", "cell": "Number 1 of 6. One cell's values scatter about the glass's.", "atoms_in_the_cell": {"N": 36, "O": 24, "Si": 37, "Sr": 4}, "structure": {"method": "A learned potential's quench, last relaxed in r²SCAN+rVV10 by our DFT code.", "cubic_cell_side_angstrom": 10.976, "positions_angstrom": {"N": [[3.47, 6.23, 5.9], [10.18, 8.54, 5.39], [2.23, 2.94, 9.15], [5.26, 2.83, 2.56], [10.18, 0.03, 8.99], [1.25, 7.25, 7.2], [8.64, 1.29, 7.02], [0.42, 1.89, 2.93], [10.68, 7.31, 2.77], [8.37, 10.86, 0.12], [10.56, 5.87, 0.51], [3.67, 2.05, 6.5], [6.64, 7.18, 2.6], [3.71, 7.16, 8.57], [6.03, 6.93, 10.52], [6.09, 0.48, 6.54], [1.65, 0.61, 5.1], [1.9, 4.24, 7.05], [3.78, 0.47, 10.56], [6.41, 9.92, 3.91], [8.03, 9.45, 7.19], [6.39, 2.05, 0.1], [4.6, 5.41, 3.57], [1.96, 2.65, 1.15], [4.92, 2.23, 8.65], [2.88, 2.97, 4.0], [1.22, 7.37, 10.0], [4.14, 9.05, 10.44], [0.15, 10.07, 3.1], [10.46, 9.01, 0.53], [0.84, 4.64, 2.68], [0.16, 0.41, 0.61], [6.62, 4.95, 1.4], [4.41, 0.41, 4.4], [0.49, 5.96, 5.22], [4.24, 8.33, 4.12]], "O": [[8.42, 7.29, 0.64], [10.76, 2.57, 7.91], [8.57, 2.23, 9.5], [9.34, 7.02, 7.07], [2.24, 9.77, 1.3], [8.67, 8.95, 3.17], [7.88, 2.76, 2.34], [9.27, 4.83, 2.64], [4.35, 4.59, 7.87], [0.18, 4.85, 9.14], [7.55, 7.66, 5.11], [4.15, 10.65, 7.93], [2.29, 6.71, 3.46], [7.16, 4.75, 4.1], [9.1, 3.13, 4.78], [9.9, 0.61, 4.78], [6.06, 6.37, 7.46], [2.14, 5.02, 10.89], [4.2, 3.33, 10.88], [4.71, 10.16, 1.98], [10.34, 3.14, 0.78], [6.97, 0.21, 8.97], [2.14, 9.48, 8.7], [7.4, 1.3, 4.56]], "Si": [[4.67, 9.8, 3.6], [3.35, 3.27, 7.76], [3.72, 10.14, 0.75], [8.37, 3.84, 3.51], [0.83, 5.83, 10.31], [7.19, 8.4, 3.71], [3.69, 6.81, 4.27], [10.48, 4.57, 1.59], [4.27, 3.75, 3.41], [1.64, 3.13, 2.83], [10.8, 7.15, 6.25], [4.78, 1.1, 7.4], [0.64, 9.95, 1.44], [0.42, 1.93, 1.2], [8.59, 8.25, 6.22], [3.5, 10.22, 9.3], [7.6, 1.1, 10.25], [2.58, 3.47, 10.76], [8.79, 1.65, 5.38], [0.42, 0.58, 4.0], [6.94, 6.61, 0.96], [6.47, 3.17, 1.5], [3.09, 1.44, 4.99], [7.48, 0.02, 7.39], [4.79, 1.9, 10.3], [0.79, 6.13, 3.52], [2.02, 7.77, 8.66], [1.86, 5.77, 6.33], [4.61, 7.52, 9.95], [0.91, 3.67, 8.31], [10.06, 7.41, 1.09], [6.22, 5.57, 3.03], [9.98, 10.58, 10.61], [9.63, 1.52, 8.42], [10.23, 8.71, 3.67], [6.07, 0.34, 4.87], [4.49, 6.17, 7.31]], "Sr": [[7.77, 8.68, 9.53], [0.59, 10.32, 6.97], [6.54, 4.43, 8.89], [8.37, 0.29, 2.49]]}}, "density": {"method": "The volume that VASP's r²SCAN+rVV10 gave after the learned potential's quench.", "known_error": "It was 4% from the measured density (root mean square) in 45 oxide glasses and dense films.", "g_per_cm3": 2.86}, "thermal_conductivity": {"method": "Calculated by the harmonic theory of Allen and Feldman, in r²SCAN+rVV10 without spin, by our plane-wave PAW DFT code. That relaxed the cell's atoms again at its volume, to 0.003 eV/Å, and found its force constants by perturbation theory, at 500 eV and Γ. They were interpolated to 4×4×4 wavevectors, with the long-ranged forces of the Born charges. A mode's diffusivity sums its couplings to the others by the heat flux, and we gave that sum's delta function a Gaussian's standard deviation of 1.6 meV, which is four spacings of the lower half of the modes. The modes have Bose–Einstein statistics, and the structure is frozen at every temperature. Anharmonicity, the long free paths of sound waves, any electrons' heat and a film's interfaces are left out.", "known_error": "It usually reads low, and it failed its check on films. For about 55 bulk oxide glasses at room temperature, it gave a median 0.8 of the measured value, and 0.65 to 1.1 for eight in ten. About a quarter of those were measured as diffusivities, which we multiplied by our own heat capacities. For 19 oxide and nitride films the median was 0.8 too, but that range was 0.5 to 1.6, and it predicted the changes between one laboratory's films no better than assuming none. In–Zn and In–Ga–Zn oxides read 0.45 to 0.75, and no oxide of Hf or Zr could be checked. Other temperatures are nearly unchecked, and the cold values can be much lower still, as Si₃N₄'s was at 100 K.", "at_300_k_w_per_m_k": 1.02, "along_x_y_and_z_at_300_k_w_per_m_k": [1.07, 1.01, 0.971], "by_temperature_w_per_m_k": {"100 K": 0.399, "150 K": 0.623, "200 K": 0.794, "250 K": 0.922, "300 K": 1.02, "400 K": 1.15, "500 K": 1.23, "600 K": 1.29}}, "dielectric_response": {"method": "Perturbation theory in r²SCAN+rVV10 by our DFT code, on a shifted 2×2×2 mesh, with the ions' part from the harmonic modes at Γ. One soft mode can dominate that part in a cell.", "known_error": "These weren't themselves checked against measurements. In 356 oxide cells both constants were a median 2% above those of a method in VASP, whose static constant erred by about 25% against measured oxides. That one was 1.6 to 1.8 times too high for five of nine films with much La or Zr, and only 0.4 to 0.6 of the four highest measured constants, those of Nb₂O₅, SrTa₂O₆, LaLuO₃ and a bismuth borate.", "electronic_dielectric_constant": 3.19, "static_dielectric_constant": 7.47, "mean_born_charges_e": {"N": -2.26, "O": -1.88, "Si": 3.15, "Sr": 2.5}}, "run_times": ["r²SCAN+rVV10 relaxation, perturbation theory with a field and Allen–Feldman sums in our DFT code (101 atoms): 416 s on 16 vCPUs (Intel Xeon)."]}